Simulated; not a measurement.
{"formula": "CaLa2PdO6", "space_group": "P2_1/c", "property": "infrared spectrum", "method": {"name": "r²SCAN, from the harmonic vibrations at Γ and the Born charges", "program": "dft", "known_error": "In our tests of r²SCAN on 200 measured infrared and Raman lines of 41 crystals, half of the frequencies were within 1.6% and nine in ten within 7%, soft ones worst, but no intensity was compared with a measurement."}, "notes": ["By symmetry, the optical modes are 12Ag + 12Bg, seen in Raman spectra alone; and 17Au + 16Bu, seen in infrared spectra alone.", "Only a few kinds of bond are examined in naming a mode's motion, so it may also stretch others.", "The lines are at their harmonic, transverse frequencies. Stability away from Γ wasn't calculated. Intensities are areas, averaged over directions and for a mole of the formula as it's written. A relative one has the largest as 100, and is null where symmetry forbids the line. Brackets give the direction of the field that is absorbed. Only the main shares of the kinetic energy are given.", "The remaining notes are on the crystal's structure and ground state.", "In our tests on compounds of Rh, Ir, Pd, Pt or Au with oxygen or a halogen, the gap in r²SCAN was typically 30 to 50% narrower than HSE06's, which may itself be too wide."], "caution": "Some of these results are doubtful; see the notes after them.", "structure": {"cell": {"a": 5.681, "b": 5.91, "c": 9.891, "beta": 124.59}, "sites": [["Ca", "2a", 0, 0, 0], ["La", "4e", 0.2649, 0.0558, 0.749], ["Pd", "2d", 0.5, 0, 0.5], ["O", "4e", 0.1606, 0.0402, 0.267], ["O", "4e", 0.266, 0.6868, 0.0523], ["O", "4e", 0.379, 0.2171, 0.06]], "relaxed_in": "r²SCAN", "starting_structure": "a calculated one from the Alexandria database"}, "values": {"infrared_active_lines": 33, "strongest_line_cm-1": 533, "its_intensity_km_per_mol": 1175, "total_intensity_km_per_mol": 8094, "highest_polar_longitudinal_frequency_cm-1": 647, "lines": [{"frequency_cm-1": 77, "symmetry": "Au (∥ b)", "relative_intensity": 0, "raman_active": false, "kinetic_energy": "La 82%"}, {"frequency_cm-1": 91, "symmetry": "Ag", "relative_intensity": null, "raman_active": true, "kinetic_energy": "La 91%"}, {"frequency_cm-1": 97, "symmetry": "Bg", "relative_intensity": null, "raman_active": true, "kinetic_energy": "La 93%"}, {"frequency_cm-1": 110, "symmetry": "Au (∥ b)", "relative_intensity": 4, "raman_active": false, "kinetic_energy": "La 81%"}, {"frequency_cm-1": 117, "symmetry": "Ag", "relative_intensity": null, "raman_active": true, "kinetic_energy": "La 89%"}, {"frequency_cm-1": 122, "symmetry": "Bg", "relative_intensity": null, "raman_active": true, "kinetic_energy": "La 61%, O 39%"}, {"frequency_cm-1": 124, "symmetry": "Bu (⊥ b)", "relative_intensity": 1, "raman_active": false, "kinetic_energy": "La 84%"}, {"frequency_cm-1": 124, "symmetry": "Ag", "relative_intensity": null, "raman_active": true, "kinetic_energy": "La 73%, O 27%"}, {"frequency_cm-1": 127, "symmetry": "Bu (⊥ b)", "relative_intensity": 27, "raman_active": false, "kinetic_energy": "O 39%, Pd 36%, La 21%", "motion": "shifts PdO₆ groups"}, {"frequency_cm-1": 139, "symmetry": "Au (∥ b)", "relative_intensity": 0, "raman_active": false, "kinetic_energy": "Pd 40%, O 30%, La 17%", "motion": "shifts PdO₆ groups"}, {"frequency_cm-1": 147, "symmetry": "Bu (⊥ b)", "relative_intensity": 37, "raman_active": false, "kinetic_energy": "Pd 35%, La 31%, O 24%"}, {"frequency_cm-1": 152, "symmetry": "Bg", "relative_intensity": null, "raman_active": true, "kinetic_energy": "La 97%"}, {"frequency_cm-1": 155, "symmetry": "Bu (⊥ b)", "relative_intensity": 33, "raman_active": false, "kinetic_energy": "La 36%, Pd 35%, O 21%"}, {"frequency_cm-1": 159, "symmetry": "Au (∥ b)", "relative_intensity": 35, "raman_active": false, "kinetic_energy": "La 38%, Pd 34%, O 20%"}, {"frequency_cm-1": 178, "symmetry": "Bg", "relative_intensity": null, "raman_active": true, "kinetic_energy": "O 74%, La 26%", "motion": "turns PdO₆ groups"}, {"frequency_cm-1": 186, "symmetry": "Au (∥ b)", "relative_intensity": 6, "raman_active": false, "kinetic_energy": "Pd 61%, O 19%", "motion": "shifts PdO₆ groups"}, {"frequency_cm-1": 197, "symmetry": "Ag", "relative_intensity": null, "raman_active": true, "kinetic_energy": "O 69%, La 31%", "motion": "turns PdO₆ groups"}, {"frequency_cm-1": 217, "symmetry": "Ag", "relative_intensity": null, "raman_active": true, "kinetic_energy": "O 88%", "motion": "turns PdO₆ groups"}, {"frequency_cm-1": 231, "symmetry": "Bg", "relative_intensity": null, "raman_active": true, "kinetic_energy": "O 97%", "motion": "turns PdO₆ groups"}, {"frequency_cm-1": 243, "symmetry": "Au (∥ b)", "relative_intensity": 9, "raman_active": false, "kinetic_energy": "Ca 65%, O 26%"}, {"frequency_cm-1": 260, "symmetry": "Au (∥ b)", "relative_intensity": 3, "raman_active": false, "kinetic_energy": "O 82%", "motion": "bends PdO₆ groups"}, {"frequency_cm-1": 260, "symmetry": "Bu (⊥ b)", "relative_intensity": 13, "raman_active": false, "kinetic_energy": "Ca 68%, O 18%"}, {"frequency_cm-1": 270, "symmetry": "Bg", "relative_intensity": null, "raman_active": true, "kinetic_energy": "O 90%", "motion": "turns PdO₆ groups"}, {"frequency_cm-1": 271, "symmetry": "Au (∥ b)", "relative_intensity": 1, "raman_active": false, "kinetic_energy": "O 70%, Ca 21%", "motion": "bends PdO₆ groups"}, {"frequency_cm-1": 276, "symmetry": "Bu (⊥ b)", "relative_intensity": 27, "raman_active": false, "kinetic_energy": "Ca 59%, O 37%"}, {"frequency_cm-1": 279, "symmetry": "Ag", "relative_intensity": null, "raman_active": true, "kinetic_energy": "O 98%", "motion": "stretches La–O"}, {"frequency_cm-1": 290, "symmetry": "Bu (⊥ b)", "relative_intensity": 17, "raman_active": false, "kinetic_energy": "Ca 53%, O 35%"}, {"frequency_cm-1": 292, "symmetry": "Au (∥ b)", "relative_intensity": 21, "raman_active": false, "kinetic_energy": "Ca 77%, O 15%"}, {"frequency_cm-1": 303, "symmetry": "Bu (⊥ b)", "relative_intensity": 2, "raman_active": false, "kinetic_energy": "O 61%, Ca 25%", "motion": "bends PdO₆ groups"}, {"frequency_cm-1": 304, "symmetry": "Au (∥ b)", "relative_intensity": 2, "raman_active": false, "kinetic_energy": "O 47%, Ca 36%"}, {"frequency_cm-1": 308, "symmetry": "Bu (⊥ b)", "relative_intensity": 0, "raman_active": false, "kinetic_energy": "O 71%, Pd 19%", "motion": "bends PdO₆ groups"}, {"frequency_cm-1": 321, "symmetry": "Ag", "relative_intensity": null, "raman_active": true, "kinetic_energy": "O 98%", "motion": "stretches La–O"}, {"frequency_cm-1": 342, "symmetry": "Au (∥ b)", "relative_intensity": 2, "raman_active": false, "kinetic_energy": "O 74%", "motion": "bends PdO₆ groups"}, {"frequency_cm-1": 355, "symmetry": "Au (∥ b)", "relative_intensity": 26, "raman_active": false, "kinetic_energy": "O 76%, Pd 23%", "motion": "bends PdO₆ groups"}, {"frequency_cm-1": 358, "symmetry": "Bu (⊥ b)", "relative_intensity": 2, "raman_active": false, "kinetic_energy": "O 49%, Ca 28%, Pd 22%", "motion": "bends PdO₆ groups"}, {"frequency_cm-1": 362, "symmetry": "Ag", "relative_intensity": null, "raman_active": true, "kinetic_energy": "O 100%", "motion": "bends PdO₆ groups"}, {"frequency_cm-1": 367, "symmetry": "Bg", "relative_intensity": null, "raman_active": true, "kinetic_energy": "O 94%", "motion": "bends PdO₆ groups"}, {"frequency_cm-1": 374, "symmetry": "Bg", "relative_intensity": null, "raman_active": true, "kinetic_energy": "O 96%", "motion": "bends PdO₆ groups"}, {"frequency_cm-1": 375, "symmetry": "Bu (⊥ b)", "relative_intensity": 35, "raman_active": false, "kinetic_energy": "O 82%, Pd 15%", "motion": "bends PdO₆ groups"}, {"frequency_cm-1": 376, "symmetry": "Ag", "relative_intensity": null, "raman_active": true, "kinetic_energy": "O 100%", "motion": "bends PdO₆ groups"}, {"frequency_cm-1": 390, "symmetry": "Au (∥ b)", "relative_intensity": 8, "raman_active": false, "kinetic_energy": "O 78%", "motion": "bends PdO₆ groups"}, {"frequency_cm-1": 390, "symmetry": "Bu (⊥ b)", "relative_intensity": 61, "raman_active": false, "kinetic_energy": "O 79%, Pd 17%", "motion": "bends PdO₆ groups"}, {"frequency_cm-1": 436, "symmetry": "Au (∥ b)", "relative_intensity": 3, "raman_active": false, "kinetic_energy": "O 83%, Ca 15%", "motion": "bends PdO₆ groups"}, {"frequency_cm-1": 444, "symmetry": "Bu (⊥ b)", "relative_intensity": 1, "raman_active": false, "kinetic_energy": "O 97%", "motion": "bends PdO₆ groups"}, {"frequency_cm-1": 455, "symmetry": "Bg", "relative_intensity": null, "raman_active": true, "kinetic_energy": "O 100%", "motion": "bends PdO₆ groups"}, {"frequency_cm-1": 519, "symmetry": "Bu (⊥ b)", "relative_intensity": 25, "raman_active": false, "kinetic_energy": "O 84%", "motion": "stretches Pd–O antisymmetrically"}, {"frequency_cm-1": 520, "symmetry": "Au (∥ b)", "relative_intensity": 88, "raman_active": false, "kinetic_energy": "O 83%, Pd 16%", "motion": "stretches Pd–O antisymmetrically"}, {"frequency_cm-1": 533, "symmetry": "Bu (⊥ b)", "relative_intensity": 100, "raman_active": false, "kinetic_energy": "O 82%, Pd 16%", "motion": "stretches Pd–O antisymmetrically"}, {"frequency_cm-1": 551, "symmetry": "Au (∥ b)", "relative_intensity": 29, "raman_active": false, "kinetic_energy": "O 82%, Pd 16%", "motion": "stretches Pd–O antisymmetrically"}, {"frequency_cm-1": 552, "symmetry": "Bu (⊥ b)", "relative_intensity": 70, "raman_active": false, "kinetic_energy": "O 83%, Pd 15%", "motion": "stretches Pd–O antisymmetrically"}, {"frequency_cm-1": 566, "symmetry": "Ag", "relative_intensity": null, "raman_active": true, "kinetic_energy": "O 100%", "motion": "stretches Pd–O antisymmetrically"}, {"frequency_cm-1": 566, "symmetry": "Au (∥ b)", "relative_intensity": 3, "raman_active": false, "kinetic_energy": "O 81%, Pd 18%", "motion": "stretches Pd–O antisymmetrically"}, {"frequency_cm-1": 571, "symmetry": "Bg", "relative_intensity": null, "raman_active": true, "kinetic_energy": "O 100%", "motion": "stretches Pd–O antisymmetrically"}, {"frequency_cm-1": 573, "symmetry": "Ag", "relative_intensity": null, "raman_active": true, "kinetic_energy": "O 100%", "motion": "stretches Pd–O antisymmetrically"}, {"frequency_cm-1": 603, "symmetry": "Bg", "relative_intensity": null, "raman_active": true, "kinetic_energy": "O 99%", "motion": "stretches Pd–O antisymmetrically"}, {"frequency_cm-1": 618, "symmetry": "Bg", "relative_intensity": null, "raman_active": true, "kinetic_energy": "O 100%", "motion": "stretches Pd–O"}, {"frequency_cm-1": 622, "symmetry": "Ag", "relative_intensity": null, "raman_active": true, "kinetic_energy": "O 100%", "motion": "stretches Pd–O symmetrically"}]}, "ground_state": {"method": "r²SCAN", "program": "dft", "energy_above_hull_meV_per_atom": 0, "magnetic_order": "none"}, "notes_on_the_results": {"notes": ["The second strongest line, at 520 cm⁻¹, is 88% as strong as the strongest, so a small error could make them change places.", "The Born charges, as means over directions and each element's atoms, are 2.87 for Ca, 4.24 for La, 2.71 for Pd and −2.34 for O. A line's dipole needn't follow from the mean Born charges, since their principal values run from −3.44 to −1.52 for O."]}, "run_times": {"this_property": ["r²SCAN DFPT Γ-point phonons, permittivity and Born charges with their ground state (20 atoms, 60 k-points, further k-points of its own for the field's response): 79 s on 16 vCPUs (Intel Xeon)."]}}